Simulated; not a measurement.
{"formula": "Sr6InAl2", "space_group": "Immm", "property": "orbital make-up of the electronic states", "method": {"name": "r²SCAN, with Löwdin's projections of the states", "program": "our DFT code", "known_error": "In our tests on 61 crystals, our DFT code and VASP agreed within 0.05 eV on a centre and 1 point on a share nine times in ten, but another choice of orbitals often changes a share by 10 to 60% of itself, and typically moves a centre by 0.1 eV, or by 0.3 for an early metal's d and 0.7 for a metal's p."}, "notes": ["Our DFT code projects the states on free atoms' orbitals, made orthogonal by Löwdin's method, and our own script averages over energy, so counts and shares are approximate."], "caution": "The crystal's structure or ground state is in some doubt; see the notes after the results.", "values": {"filled_shells": null, "shares_at_the_fermi_level_percent": null}, "structure": {"cell": {"a": 10.822, "b": 11.03, "c": 11.922}, "sites": [["Sr", "8l", 0, 0.2957, 0.325], ["Sr", "8m", 0.1972, 0, 0.2459], ["Sr", "8n", 0.1831, 0.2736, 0], ["In", "2a", 0, 0, 0], ["In", "2c", 0.5, 0.5, 0], ["Al", "4e", 0.3719, 0, 0], ["Al", "4j", 0.5, 0, 0.3917]], "relaxed_in": "r²SCAN", "starting_structure": "a calculated one from the Alexandria database"}, "ground_state": {"method": "r²SCAN", "program": "our DFT code", "energy_above_hull_meV_per_atom": 59, "magnetic_order": "ferromagnetic"}, "notes_on_the_results": {"notes": ["A run for this analysis departs from the ground state's: a moment differs by 0.37 μB. So one of the two isn't converged, or they are in different states. For that reason its figures, which follow, don't count as the crystal's values. Filled states per atom, of the shells that this analysis covers, with their centre, and in brackets their mean energies around the 10% and the 90% mark: In 5s, 1.7 electrons at −4.79 eV (−5.36 to −2.65); In 5p, 3.4 electrons at −0.71 eV (−1.94 to −0.09); Al 3p, 3.1 electrons at −1.07 eV (−3.10 to −0.13). Energies are from the Fermi level, and states are counted down to −17 eV. A shell may have gaps between its marks, and a little weight in a distant band can pull either one far out.", "A run for this analysis departs from the ground state's: a moment differs by 0.37 μB. So one of the two isn't converged, or they are in different states. For that reason its figures, which follow, don't count as the crystal's values. States at the Fermi level, per eV and per atom of each element: Sr 4d 0.496, In 5s 0.006, In 5p 0.829 and Al 3p 0.666. So the states there are 52% Sr 4d, 15% In 5p, 23% Al 3p and 9% in other orbitals. The d shell of Sr is wide enough to take in part of its neighbours' states, so its share can be too high. All the states, of both spins, per eV and atom: 0.631 at the Fermi level. Below it they average 1.369 over 0.3 eV and 0.804 over 1.5 eV, and above it 0.934 and 0.738. Averaged over about 0.1 eV, the curve that gives those means has 1.266 at its own Fermi level, so the figures at the Fermi level depend much on how the states are smeared and sampled. Within 1.5 eV of the Fermi level, and averaged over about 0.1 eV, that density is highest (1.42) at −0.10 eV, and stays above half of that from −0.62 to +0.47 eV. It is lowest (0.34) at +0.65 eV.", "The remaining notes are on the crystal's structure and ground state.", "DFT often gives a metal weak moments that the real one lacks, so this one's may not be real."]}, "run_times": {"this_property": ["Our DFT code, r²SCAN single point with density of states, 4 runs (18 atoms, 9×9×9 k-mesh for the density of states, spin-polarised): from 7.8 min (5×5×5 k-mesh) to 31 min (7×7×7 k-mesh) on 16 vCPUs, summing to 61 min.", "Of these, the runs added for the analysis of the shells (methods run: r²SCAN) used 5.9 vCPU-hours.", "Of these, the runs added for the analysis of the Fermi level (methods run: r²SCAN) used 10 vCPU-hours.", "A calculation may also rest on runs that weren't added for it."]}}